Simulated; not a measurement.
{"formula": "C5H3Br2N", "space_group": "Pnma", "property": "effective masses", "method": {"name": "r²SCAN+rVV10 without spin–orbit coupling or phonons, as the bare bands' conductivity masses, averaged over each edge's carriers at 300 K", "program": "The DFT code and BoltzTraP2 26.3.1", "known_error": "We have no test on crystals of molecules or on bands as narrow as its electrons', whose masses depend strongly on the functional, and whose real carriers often hop as small polarons."}, "notes": ["A carrier's mass is the harmonic mean over directions.", "The distance to the next band is the least at one k-point, among the states within 0.1 eV of the edge.", "Coordinates of k are in the reciprocal axes of the conventional cell.", "The remaining notes are on the crystal's structure and ground state.", "In a crystal of molecules, the gap in r²SCAN+rVV10 was typically 35 to 45% narrower than by G₀W₀ in our tests."], "structure": {"cell": {"a": 6.053, "b": 6.413, "c": 15.757}, "sites": [["C", "4c", 0.0617, 0.25, 0.0064], ["C", "4c", 0.1726, 0.25, 0.9293], ["C", "4c", 0.1861, 0.25, 0.0803], ["C", "4c", 0.4016, 0.25, 0.9272], ["C", "4c", 0.414, 0.25, 0.0713], ["H", "4c", 0.1073, 0.25, 0.1419], ["H", "4c", 0.3823, 0.25, 0.4914], ["H", "4c", 0.493, 0.25, 0.868], ["N", "4c", 0.0202, 0.25, 0.5013], ["Br", "4c", 0.0089, 0.25, 0.8269], ["Br", "4c", 0.0936, 0.25, 0.3286]], "relaxed_in": "r²SCAN+rVV10", "starting_structure": "a measured one from the Crystallography Open Database"}, "values": {"electron_mass_mₑ": 3.8, "electron_masses_by_direction_mₑ": {"along a": 2.4, "along b": 3.1, "along c": 21}, "electron_density_of_states_mass_mₑ": 6.0, "effective_density_of_conduction_states_at_300_K_per_cm3": 3.6e+20, "conduction_bottom_at": "near k = (0, 0.45, 0)", "distance_to_the_next_conduction_band_eV": 0.0, "hole_mass_mₑ": 1.9, "hole_masses_by_direction_mₑ": {"along c": 0.87, "along b": 2.9, "along a": 12}, "hole_density_of_states_mass_mₑ": 3.8, "effective_density_of_valence_states_at_300_K_per_cm3": 1.8e+20, "valence_top_at": "Γ", "distance_to_the_next_valence_band_eV": 0.0}, "ground_state": {"method": "r²SCAN+rVV10", "program": "dft", "energy_above_hull_meV_per_atom": 321, "magnetic_order": "none"}, "run_times": {"this_property": ["r²SCAN+rVV10 single point with band energies, 7 runs (44 atoms, 18 k-points): from 13 s (bands at 2 k-points) to 93 s (bands at 320 k-points) on 16 vCPUs, summing to 5.4 min.", "BoltzTraP2, band interpolation and Boltzmann transport (44 atoms, 11 bands, 512 irreducible k-points): 8 s on 4 vCPUs (AMD EPYC).", "Together these used 86 vCPU-minutes."]}}